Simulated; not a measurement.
{"series": "Guests put into the same voids of amorphous Ti₃₅Al₁₅N₅₀, in which only the guest changes", "guest": "Y", "host": "amorphous Ti₃₅Al₁₅N₅₀", "what": "One extra Y atom, put in turn into each cell's roomiest void and the roomiest that lies 4.5 Å or more from that, and the lowest way that was found out of the place in which it comes to rest. That can be the site of a host atom, which it has pushed away. These are single hops, often uphill or with neighbours moving too, and not a path across the film.", "method": "Plane-wave PAW DFT in our DFT code, in neutral cells at the host's own lattice, with a Gaussian smearing of 0.1 eV and no vibrational terms. r²SCAN relaxed the atoms to about 0.025 eV/Å, and ran climbing-image elastic bands to 0.06, at the one k-point (¼, ¼, ¼) and without the program's default test that a top has only one unstable direction. Its energies are single points with a search for lower electronic states, on a shifted 2×2×2 mesh, with a smooth cutoff centred on 510 eV, and are extrapolated to no smearing. PBEsol and RPBE have the same structures, scaled to the host's volume in that functional, with no relaxation or search of their own, so a very low barrier can come out negative. They start from r²SCAN's state, or for a foreign guest from V to Ni afresh, with a moment on it.", "search": "The learned potential PET-MAD-S 1.6 let the guest fall, up to six times, to any lower state that it found within 2 Å or behind a barrier under 0.3 eV. It then pulled it in up to 16 directions until it rested in a well 2 Å or more away, and relaxed up to six of those paths. r²SCAN ran up to four of the lowest. From r²SCAN's start, another learned potential then made bands to up to 32 points around the guest, and r²SCAN ran up to three of the lowest. Where r²SCAN met a lower start, both searches proposed again from there, for up to six rounds in all. r²SCAN's lowest band from the last start that moves the guest 1.8 Å or more is given, with any that ends in a well preferred.", "definitions": "The solution energy is the cell's with the guest, less the host's and that of an atom of the guest's element. Where the host relaxed to a lower state once the guest was taken out, that state is the reference (host_settled_by_eV). The barrier is the path's top over its start, and the top over the element is the sum of those two. Any settling of the glass along the path counts in its top and end. An element's reference is its crystal, relaxed in each functional: hexagonal close-packed Y (μB an atom: 0.7 in r²SCAN, though the real metal is no magnet). A rate is (kT/h) exp(−barrier/kT), with that prefactor assumed, for a guest that is already at the start. It ignores the hop back, and so is no rate of diffusion. Neighbours lie within 0.45 Å of the sum of the two covalent radii. Charges and volumes are Bader's, and are null where the program warned of unstable basins at or beside the guest, and for Be, whose charges proved erratic. Moments are Hirshfeld's, and in a host that is otherwise no magnet a small one on the cell alone may be an artefact. atoms_near lists those within 3.6 Å of the guest, by their x, y and z from it in Å. band is at the one k-point, and gives each image's distance of the guest from its start in Å, and its energy in eV. Of the other bands, an unfinished one was usually stopped as too high, so its top is no saddle, and one to no well ends under 0.05 eV below its top. band's_warnings are the program's own codes. estimated_change_at_a_relaxed_volume_eV comes from the pressures and the bulk modulus, and isn't included in any value.", "lab_check": "This missed its check. It rests on three loose measurements of Cu's activation energy, with a mark of 25% on average. The last probably includes the energy of solution, and our mean top over the element is 58% under it. We found no value that we could use for amorphous Ta–N, Ta–Si–N, Ti–Si–N, W–N or a carbide. In 32 scored cases in metallic glasses the same barrier was on average 53% off, and too low in all. So these single hops' barriers and rates shouldn't be taken for those of long-range diffusion. No solution energy was checked.", "known_errors": "Sites differ, so in nitrides and carbides a case's mean solution energy has a standard error of about 0.24 eV (34% of its typical size), and its mean barrier one of 0.23 eV (18%). In other hosts those are 0.16 eV (26%) and 0.18 eV (16%). A missed path leaves a barrier too high, and a missed site leaves a solution energy too high and usually its barrier too low. A settling of the glass that no run exposed counts as binding, and leaves a solution energy too low. The later rounds of the search lowered the first round's top by over 0.1 eV in 161 of 791 voids. In 5% of hops the motion across the top is chiefly the host's, so the barrier of the guest's own step may differ. In 15 cases, a search twice as hard from another seed moved 90 solution energies by a mean of 0.24 eV (31% of their mean size): 22 down and 14 up by over 0.1 eV, and at worst by 2.0. It moved 88 barriers by a mean of 0.29 eV (22% of their mean size): 22 down and 24 up by over 0.1 eV, and at worst by 2.5. It moved those 15 cases' mean barriers by a mean of 0.16 eV (12% of their mean size). Going from the one k-point to the mesh moved 1309 barriers of voids and vacancies by a mean of 0.05 eV (5% of their mean size), and a 3×3×3 mesh then moved 16 voids' barriers by a mean of 0.02 eV (1% of their mean size). VASP's r²SCAN, on the same structures, differed from 23 barriers by a mean of 0.005 eV (0.5% of their mean size). The test of a top's order left 13 voids' barriers unchanged, 12 of them in metallic glasses. Three more, in trial cells of nitrides, gave no comparison, as the repeat found a lower start. No larger cell was tried.", "the_host": {"cells": "3 periodic cells with no surface, chosen from four or five for a low energy and no strong Bragg peak, though so small a cell can be partly ordered or demixed. Learned potentials quenched them from the melt (NEP89, under 1 GPa, at about 400 K/ps; PET-MAD-S 1.6 at about 200 K/ps), with springs to keep hot anions from pairing. The learned PET-MAD-S 1.6 annealed each briefly and kept whichever of 430 or more local disturbances, swaps of unlike atoms among them, lowered it, and r²SCAN relaxed it to about zero stress. Such a glass can still settle further, and a deposited film can be more porous, less pure or crystalline.", "atoms_in_a_cell": {"Al": 18, "N": 60, "Ti": 42}, "in_r²SCAN_without_spin": {"density_g_cm3": 4.16, "one_cell's_rough_bulk_modulus_GPa": 170, "states_at_the_Fermi_level_per_eV_and_atom": 0.29, "mean_Bader_charges_e": {"Al": 2.34, "N": -1.94, "Ti": 1.77}}}, "over_the_voids": {"solution_energy_eV": {"count": 6, "mean": {"r²SCAN": -1.2, "PBEsol": -1.68, "RPBE": -0.93}, "r²SCAN's_range": [-2.43, 0.1], "r²SCAN's_standard_error": 0.41, "methods'_agreement_beyond_0.05_eV": {"on_each_member's_sign": {"agree": 5, "disagree": 1}, "on_each_pair's_order": {"agree": 15, "disagree": 0}}}, "barrier_eV": {"count": 6, "mean": {"r²SCAN": 1.94, "PBEsol": 1.92, "RPBE": 1.74}, "r²SCAN's_range": [0.99, 2.66], "r²SCAN's_standard_error": 0.24, "methods'_agreement_beyond_0.05_eV": {"on_each_member's_sign": {"agree": 6, "disagree": 0}, "on_each_pair's_order": {"agree": 14, "disagree": 0, "too_close_to_tell": 1}}}, "top_over_the_element_eV": {"count": 6, "mean": {"r²SCAN": 0.74, "PBEsol": 0.24, "RPBE": 0.81}, "r²SCAN's_range": [-0.64, 1.94], "r²SCAN's_standard_error": 0.41, "methods'_agreement_beyond_0.05_eV": {"on_each_member's_sign": {"agree": 5, "disagree": 1}, "on_each_pair's_order": {"agree": 14, "disagree": 1}}}}, "voids": [{"cell": 1, "doubts": ["Some of these results are doubtful; see the notes after them."], "solution_energy_eV": {"r²SCAN": -2.43, "PBEsol": -2.85, "RPBE": -2.02}, "barrier_eV": {"r²SCAN": 2.39, "PBEsol": 2.34, "RPBE": 2.09}, "top_over_the_element_eV": {"r²SCAN": -0.04, "PBEsol": -0.5, "RPBE": 0.07}, "end_over_start_eV": {"r²SCAN": 2.02, "PBEsol": 1.78, "RPBE": 1.55}, "log10_of_the_hop's_rate_per_s": {"100 °C": {"r²SCAN": -19.4, "PBEsol": -18.8, "RPBE": -15.3, "spread": 4.1}, "400 °C": {"r²SCAN": -4.8, "PBEsol": -4.4, "RPBE": -2.5, "spread": 2.3}}, "host_settled_by_eV": {"r²SCAN": 0.6}, "in_r²SCAN": {"start's_distance_from_the_void_Å": 0.4, "at_the_start": {"neighbours": {"Al": {"count": 2, "shortest_Å": 3.39, "mean_Å": 3.47}, "N": {"count": 7, "shortest_Å": 2.3, "mean_Å": 2.54}, "Ti": {"count": 10, "shortest_Å": 2.89, "mean_Å": 3.4}}, "charge_e": 1.99, "volume_Å³": 13.5, "moment_μB": 0.0, "cell's_moment_μB": 0.1, "atoms_near": "N -0.86 1.29 -1.71; N 1.44 -1.44 1.13; N 1.75 1.65 -0.43; N 0.08 1.33 2.06; N 1.11 -1.51 -1.80; N -2.46 -0.42 1.31; N -1.14 -2.60 -0.40; Ti 0.78 -2.77 -0.24; Ti 0.29 2.71 -1.27; Ti -1.44 0.22 2.83; Ti 1.56 0.04 2.82; Ti 1.36 2.67 1.26; Ti -2.96 -1.29 -0.82; Al -0.40 -1.60 -2.96; Al -2.61 1.96 -1.39"}, "host_atoms_displaced_over_1_Å_at_the_start": {"Al": 2, "N": 2, "Ti": 2}, "rise_in_the_cell's_pressure_on_insertion_GPa": 1.52, "estimated_change_at_a_relaxed_volume_eV": {"solution_energy": 0.19, "barrier": 0.03}, "at_the_top": {"neighbours": {"Al": {"count": 3, "shortest_Å": 2.91, "mean_Å": 3.21}, "N": {"count": 4, "shortest_Å": 2.24, "mean_Å": 2.35}, "Ti": {"count": 5, "shortest_Å": 2.97, "mean_Å": 3.22}}, "charge_e": 1.98, "volume_Å³": 14.5, "moment_μB": 0.0, "cell's_moment_μB": 0.4, "atoms_near": "N 0.54 1.44 -1.63; N -1.32 0.25 1.80; N 0.19 -2.39 -0.30; N -2.16 0.67 -1.04; Al -1.19 2.27 -1.37; Ti -1.86 -2.05 -1.07; Ti 2.17 -2.26 -0.05; N 2.47 -1.16 -1.71; N 2.78 -0.97 1.30; Al 0.93 -1.15 -2.87; Ti -0.04 0.93 3.11; N -1.04 -1.16 -2.85; N 1.52 1.89 2.19; N -1.00 3.12 0.37; Ti 1.91 2.58 -1.05; Ti -2.11 2.10 1.61; Al -2.33 -1.28 2.26; N -2.79 -2.08 0.56"}, "moving_most_across_the_top": "Ti, 3.0 Å from the guest", "at_the_end": {"neighbours": {"Al": {"count": 3, "shortest_Å": 2.86, "mean_Å": 3.13}, "N": {"count": 6, "shortest_Å": 2.22, "mean_Å": 2.44}, "Ti": {"count": 7, "shortest_Å": 2.88, "mean_Å": 3.56}}, "charge_e": 2.04, "volume_Å³": 13.9, "moment_μB": 0.0, "cell's_moment_μB": 0.6}, "jump_Å": 2.13, "neighbours_left_behind": 10, "other_atoms_that_moved_over_1_Å": ["Ti 2.0"], "band": [[0.0, 0.0], [0.1, 0.21], [0.3, 0.31], [0.5, 0.54], [0.9, 1.43], [1.4, 2.45], [1.8, 2.31], [2.2, 2.01], [2.2, 2.03], [2.2, 2.12], [2.1, 2.02]], "band's_warnings": ["neb_end_point"], "other_bands'_tops_eV": ["2.55"], "moved_with_spin": false, "rise_in_the_cell's_pressure_from_start_to_top_GPa": 0.38}, "notes_on_the_results": {"doubts": ["The host settled by 0.6 eV around this guest, so its cell is no longer quite the one that other guests met."]}}, {"cell": 1, "solution_energy_eV": {"r²SCAN": -1.33, "PBEsol": -1.67, "RPBE": -1.15}, "barrier_eV": {"r²SCAN": 2.13, "PBEsol": 2.01, "RPBE": 2.06}, "top_over_the_element_eV": {"r²SCAN": 0.8, "PBEsol": 0.34, "RPBE": 0.91}, "end_over_start_eV": {"r²SCAN": 2.03, "PBEsol": 1.93, "RPBE": 1.93}, "log10_of_the_hop's_rate_per_s": {"100 °C": {"r²SCAN": -15.9, "PBEsol": -14.2, "RPBE": -14.9, "spread": 1.7}, "400 °C": {"r²SCAN": -2.8, "PBEsol": -1.9, "RPBE": -2.3, "spread": 0.9}}, "in_r²SCAN": {"start's_distance_from_the_void_Å": 0.9, "at_the_start": {"neighbours": {"Al": {"count": 6, "shortest_Å": 3.0, "mean_Å": 3.35}, "N": {"count": 6, "shortest_Å": 2.25, "mean_Å": 2.42}, "Ti": {"count": 7, "shortest_Å": 3.01, "mean_Å": 3.38}}, "charge_e": 1.96, "volume_Å³": 13.2, "moment_μB": 0.0, "atoms_near": "N 1.38 1.36 1.15; N -1.47 0.39 1.74; N -1.68 -0.81 -1.37; N 0.40 -1.50 1.86; N -0.64 1.70 -1.70; N 2.58 -0.86 -0.01; Al -1.57 -1.38 2.16; Ti 0.94 0.24 2.85; Al -2.35 0.89 -1.72; Ti 2.80 0.72 -1.10; Ti -0.68 -2.11 -2.30; Ti 1.91 -2.60 -0.96; Al -0.59 3.32 -0.83; Al -2.75 -2.12 -0.66; Al 0.34 1.41 -3.22; Ti -0.16 -3.41 0.96; Al 0.82 2.96 1.78; N -0.90 3.26 1.12; Al -1.44 2.05 2.55; Ti 2.47 -1.91 1.76"}, "host_atoms_displaced_over_1_Å_at_the_start": {"Al": 1, "Ti": 1}, "rise_in_the_cell's_pressure_on_insertion_GPa": 1.86, "estimated_change_at_a_relaxed_volume_eV": {"solution_energy": -0.13, "barrier": 0.03}, "at_the_top": {"neighbours": {"Al": {"count": 4, "shortest_Å": 2.69, "mean_Å": 2.93}, "N": {"count": 6, "shortest_Å": 2.12, "mean_Å": 2.5}, "Ti": {"count": 5, "shortest_Å": 2.69, "mean_Å": 3.35}}, "charge_e": 1.9, "volume_Å³": 13.7, "moment_μB": 0.0, "cell's_moment_μB": 0.7, "atoms_near": "N 0.51 -0.36 2.02; N -1.74 0.54 -1.42; N 1.30 -0.37 -2.12; N 0.12 2.37 -0.88; N 2.54 0.42 0.39; Ti 2.29 -1.27 -0.64; Al -1.63 2.15 -0.04; Al -0.52 -0.12 -2.74; N -1.66 1.50 1.87; Al 0.07 1.29 2.68; N -2.05 -2.36 -0.25; Ti 2.53 1.65 -1.23; Al -3.01 -0.80 -0.98; Ti 2.41 -0.69 2.12; N 2.00 -2.54 0.75; Al -1.79 -2.64 1.67; N 1.09 2.69 2.13"}, "moving_most_across_the_top": "the guest", "at_the_end": {"neighbours": {"Al": {"count": 3, "shortest_Å": 2.61, "mean_Å": 2.77}, "N": {"count": 7, "shortest_Å": 2.15, "mean_Å": 2.53}, "Ti": {"count": 6, "shortest_Å": 2.74, "mean_Å": 3.28}}, "charge_e": 1.84, "volume_Å³": 13.3, "moment_μB": 0.0, "cell's_moment_μB": 0.6}, "jump_Å": 2.46, "neighbours_left_behind": 12, "other_atoms_that_moved_over_1_Å": ["Al 1.4"], "band": [[0.0, 0.0], [0.2, 0.38], [0.1, 0.36], [0.0, 0.01], [0.0, 0.11], [0.2, 0.48], [0.5, 0.51], [0.7, 0.56], [1.1, 1.25], [2.0, 2.24], [2.5, 2.15]], "other_bands'_tops_eV": ["2.24", "2.81 (unfinished)"], "moved_with_spin": false, "rise_in_the_cell's_pressure_from_start_to_top_GPa": -0.24}}, {"cell": 2, "solution_energy_eV": {"r²SCAN": 0.1, "PBEsol": -0.43, "RPBE": 0.26}, "barrier_eV": {"r²SCAN": 1.84, "PBEsol": 1.85, "RPBE": 1.49}, "top_over_the_element_eV": {"r²SCAN": 1.94, "PBEsol": 1.42, "RPBE": 1.75}, "end_over_start_eV": {"r²SCAN": -0.2, "PBEsol": -0.14, "RPBE": -0.17}, "log10_of_the_hop's_rate_per_s": {"100 °C": {"r²SCAN": -11.9, "PBEsol": -12.2, "RPBE": -7.3, "spread": 4.9}, "400 °C": {"r²SCAN": -0.6, "PBEsol": -0.7, "RPBE": 2.0, "spread": 2.7}}, "in_r²SCAN": {"start's_distance_from_the_void_Å": 0.4, "at_the_start": {"neighbours": {"Al": {"count": 3, "shortest_Å": 2.79, "mean_Å": 2.87}, "N": {"count": 8, "shortest_Å": 2.25, "mean_Å": 2.51}, "Ti": {"count": 6, "shortest_Å": 2.79, "mean_Å": 2.99}}, "charge_e": 1.83, "volume_Å³": 11.9, "moment_μB": 0.0, "cell's_moment_μB": 1.0, "atoms_near": "N -0.89 1.43 1.50; N -0.91 1.66 -1.39; N -2.21 -0.94 -0.01; N 2.07 0.29 -1.22; N 1.27 -0.43 2.07; N 0.22 -2.42 0.55; N -0.18 -1.50 -2.21; Al -2.52 0.71 -0.96; Ti 2.71 -0.10 0.64; Ti 1.66 -1.80 -1.44; Al -0.83 2.75 0.19; Ti -1.28 -2.51 -0.76; Al -0.07 -1.77 2.34; N 1.96 2.08 0.92; Ti 0.88 1.57 2.48; Ti 0.99 1.34 -2.63; Ti -2.65 0.38 1.77"}, "host_atoms_displaced_over_1_Å_at_the_start": {}, "rise_in_the_cell's_pressure_on_insertion_GPa": 1.84, "estimated_change_at_a_relaxed_volume_eV": {"solution_energy": -0.09, "barrier": -0.14}, "at_the_top": {"neighbours": {"Al": {"count": 3, "shortest_Å": 2.85, "mean_Å": 2.97}, "N": {"count": 5, "shortest_Å": 2.18, "mean_Å": 2.34}, "Ti": {"count": 7, "shortest_Å": 2.83, "mean_Å": 3.16}}, "charge_e": 1.83, "volume_Å³": 12.8, "moment_μB": 0.0, "cell's_moment_μB": 1.9, "atoms_near": "N 1.70 0.11 1.36; N 0.58 -2.03 -0.63; N -0.58 2.08 0.63; N -2.03 -0.41 -0.95; N -1.26 -0.57 2.40; Ti -0.92 -1.97 -1.81; Al 0.59 -0.45 2.75; Ti -2.49 1.16 0.87; Al -1.95 1.34 -1.79; Ti 2.97 0.47 -0.18; Ti 1.22 2.20 1.73; Al 0.33 2.99 -0.70; N -0.33 2.17 -2.25; Ti 1.92 -1.18 -2.25; N 0.14 -0.97 -3.17; N 2.55 0.84 -2.10; N 2.17 2.66 0.00; Ti -3.05 -1.73 0.19"}, "moving_most_across_the_top": "the guest", "at_the_end": {"neighbours": {"Al": {"count": 4, "shortest_Å": 2.65, "mean_Å": 2.84}, "N": {"count": 6, "shortest_Å": 2.22, "mean_Å": 2.41}, "Ti": {"count": 6, "shortest_Å": 2.91, "mean_Å": 3.27}}, "charge_e": 1.84, "volume_Å³": 12.5, "moment_μB": 0.0, "cell's_moment_μB": 0.4}, "jump_Å": 4.25, "neighbours_left_behind": 14, "other_atoms_that_moved_over_1_Å": ["Al 1.3"], "band": [[0.0, 0.0], [0.1, 0.19], [0.3, 1.16], [1.1, 1.88], [1.7, 1.36], [2.2, 1.49], [3.0, 1.02], [3.6, 0.81], [3.9, 1.08], [4.0, 0.81], [4.2, -0.2]], "other_bands'_tops_eV": ["2.13", "2.68 (unfinished)", "2.68 (unfinished)", "3.29 (unfinished)"], "moved_with_spin": false, "rise_in_the_cell's_pressure_from_start_to_top_GPa": 1.21}}, {"cell": 2, "took_the_site_of_a_host_atom": "Al", "solution_energy_eV": {"r²SCAN": -0.87, "PBEsol": -1.48, "RPBE": -0.68}, "barrier_eV": {"r²SCAN": 2.66, "PBEsol": 2.55, "RPBE": 2.51}, "top_over_the_element_eV": {"r²SCAN": 1.8, "PBEsol": 1.07, "RPBE": 1.83}, "end_over_start_eV": {"r²SCAN": 2.52, "PBEsol": 2.52, "RPBE": 2.41}, "log10_of_the_hop's_rate_per_s": {"100 °C": {"r²SCAN": -23.1, "PBEsol": -21.6, "RPBE": -21.1, "spread": 2.0}, "400 °C": {"r²SCAN": -6.8, "PBEsol": -6.0, "RPBE": -5.7, "spread": 1.1}}, "in_r²SCAN": {"start's_distance_from_the_void_Å": 2.7, "at_the_start": {"neighbours": {"Al": {"count": 3, "shortest_Å": 3.28, "mean_Å": 3.46}, "N": {"count": 7, "shortest_Å": 2.19, "mean_Å": 2.53}, "Ti": {"count": 8, "shortest_Å": 2.91, "mean_Å": 3.38}}, "charge_e": 2.03, "volume_Å³": 13.4, "moment_μB": 0.0, "atoms_near": "N 0.16 1.72 1.33; N 2.10 -0.78 -0.73; N -2.01 -0.89 -0.92; N -0.03 -1.53 1.86; N 0.15 1.12 -2.30; Ti -2.02 0.81 -1.93; N -1.94 2.13 -0.45; N 0.19 -1.90 -2.20; Ti 1.45 -0.59 -2.81; Ti 1.50 -2.75 -0.85; Al 3.26 0.36 0.14; Ti -1.35 -2.77 -1.35; Ti 2.00 -1.93 1.96; Al 1.67 2.76 1.49; Al -0.92 -3.12 1.43"}, "host_atoms_displaced_over_1_Å_at_the_start": {"Al": 2, "Ti": 1}, "rise_in_the_cell's_pressure_on_insertion_GPa": 1.98, "estimated_change_at_a_relaxed_volume_eV": {"solution_energy": -0.1, "barrier": 0.01}, "at_the_top": {"neighbours": {"Al": {"count": 5, "shortest_Å": 2.94, "mean_Å": 3.12}, "N": {"count": 7, "shortest_Å": 2.13, "mean_Å": 2.56}, "Ti": {"count": 4, "shortest_Å": 3.04, "mean_Å": 3.35}}, "charge_e": 2.01, "volume_Å³": 13.6, "moment_μB": 0.0, "cell's_moment_μB": 0.2, "atoms_near": "N 1.45 1.56 0.12; N 1.31 -1.76 0.65; N -0.67 -1.11 -1.98; N -0.63 1.86 -1.69; N -2.64 0.21 -0.37; N -1.52 -1.08 2.25; Al -2.13 1.98 -0.40; N 0.63 0.48 2.85; Al 1.16 -1.25 2.44; Ti -2.28 -1.78 -0.92; Al 1.35 1.92 1.95; Ti -0.48 0.44 -3.13; Ti 0.37 3.19 -0.47; N -1.56 2.67 1.21; Al -3.02 -0.48 1.31; Al 0.37 -3.31 0.17"}, "moving_most_across_the_top": "Al, 3.0 Å from the guest", "at_the_end": {"neighbours": {"Al": {"count": 6, "shortest_Å": 2.95, "mean_Å": 3.17}, "N": {"count": 7, "shortest_Å": 2.16, "mean_Å": 2.53}, "Ti": {"count": 3, "shortest_Å": 3.06, "mean_Å": 3.2}}, "charge_e": 2.02, "volume_Å³": 13.2, "moment_μB": 0.0, "cell's_moment_μB": 0.1}, "jump_Å": 2.07, "neighbours_left_behind": 10, "other_atoms_that_moved_over_1_Å": [], "band": [[0.0, 0.0], [0.2, 0.29], [0.8, 1.18], [1.3, 1.53], [1.4, 1.95], [1.5, 2.09], [1.6, 2.11], [1.8, 2.31], [1.9, 2.67], [2.1, 2.55]], "other_bands'_tops_eV": ["3.78 (unfinished)"], "moved_with_spin": false, "rise_in_the_cell's_pressure_from_start_to_top_GPa": -0.06}}, {"cell": 3, "doubts": ["Some of these results are doubtful; see the notes after them."], "solution_energy_eV": {"r²SCAN": -2.25, "PBEsol": -2.79, "RPBE": -1.87}, "barrier_eV": {"r²SCAN": 1.61, "PBEsol": 1.66, "RPBE": 1.4}, "top_over_the_element_eV": {"r²SCAN": -0.64, "PBEsol": -1.12, "RPBE": -0.47}, "end_over_start_eV": {"r²SCAN": 1.3, "PBEsol": 1.47, "RPBE": 1.07}, "log10_of_the_hop's_rate_per_s": {"100 °C": {"r²SCAN": -8.8, "PBEsol": -9.6, "RPBE": -6.0, "spread": 3.6}, "400 °C": {"r²SCAN": 1.1, "PBEsol": 0.7, "RPBE": 2.7, "spread": 2.0}}, "in_r²SCAN": {"start's_distance_from_the_void_Å": 1.5, "at_the_start": {"neighbours": {"Al": {"count": 2, "shortest_Å": 3.24, "mean_Å": 3.32}, "N": {"count": 6, "shortest_Å": 2.32, "mean_Å": 2.41}, "Ti": {"count": 8, "shortest_Å": 3.04, "mean_Å": 3.3}}, "charge_e": 2.0, "volume_Å³": 13.4, "moment_μB": 0.0, "cell's_moment_μB": 1.1, "atoms_near": "N 1.60 -1.04 -1.32; N -1.94 -1.27 -0.18; N -1.11 0.52 2.03; N 0.87 2.27 0.23; N 1.53 -0.89 1.72; N -1.92 1.21 -1.19; Ti -2.89 0.70 0.64; Ti 0.37 -0.01 3.08; Ti 2.38 -2.09 0.31; Ti -0.12 2.57 1.95; Al 0.63 -1.56 -2.78; Ti -1.26 3.01 -0.67; Ti -2.68 -0.53 -1.89; Ti 2.73 1.10 1.66; Al 3.00 0.13 -1.58"}, "host_atoms_displaced_over_1_Å_at_the_start": {"N": 1, "Ti": 4}, "rise_in_the_cell's_pressure_on_insertion_GPa": 0.57, "estimated_change_at_a_relaxed_volume_eV": {"solution_energy": -0.01, "barrier": -0.08}, "at_the_top": {"neighbours": {"Al": {"count": 2, "shortest_Å": 3.31, "mean_Å": 3.37}, "N": {"count": 6, "shortest_Å": 2.25, "mean_Å": 2.47}, "Ti": {"count": 8, "shortest_Å": 3.0, "mean_Å": 3.32}}, "charge_e": 2.0, "volume_Å³": 13.8, "moment_μB": 0.0, "cell's_moment_μB": 1.5, "atoms_near": "N 1.69 -1.08 -1.01; N -1.77 -1.46 -0.22; N -1.00 0.42 2.07; N 0.92 2.23 0.20; N -1.85 1.07 -1.21; Ti -2.86 0.60 0.65; N 1.93 -0.88 2.18; Ti -1.19 2.85 -0.70; Ti 0.45 -0.03 3.18; Ti 0.02 2.58 1.97; Ti -2.60 -0.68 -1.88; Ti 2.67 -1.84 0.67; Al 1.11 -2.56 -1.78; Al 3.08 0.02 -1.52; Ti 2.84 1.08 1.78; N -1.90 2.73 1.23; Al 1.56 2.87 -1.43; Al -2.59 -2.09 1.28"}, "moving_most_across_the_top": "Al, 3.3 Å from the guest", "at_the_end": {"neighbours": {"Al": {"count": 3, "shortest_Å": 2.84, "mean_Å": 3.1}, "N": {"count": 6, "shortest_Å": 2.19, "mean_Å": 2.45}, "Ti": {"count": 6, "shortest_Å": 2.81, "mean_Å": 3.34}}, "charge_e": 2.0, "volume_Å³": 13.7, "moment_μB": 0.0, "cell's_moment_μB": 1.5}, "jump_Å": 2.02, "neighbours_left_behind": 8, "other_atoms_that_moved_over_1_Å": ["Al 2.5", "Ti 1.0"], "band": [[0.0, 0.0], [0.1, 0.14], [0.1, 0.92], [0.1, 1.43], [0.1, 1.6], [0.1, 0.82], [0.1, 0.49], [0.5, 0.86], [1.1, 1.32], [1.6, 1.54], [2.0, 1.36]], "band's_warnings": ["neb_end_point"], "other_bands'_tops_eV": ["6.39 (unfinished)"], "moved_with_spin": false, "rise_in_the_cell's_pressure_from_start_to_top_GPa": 1.27}, "notes_on_the_results": {"doubts": ["The motion across the top is chiefly that of other atoms, so the barrier of the hopping atom's own step may differ."]}}, {"cell": 3, "solution_energy_eV": {"r²SCAN": -0.43, "PBEsol": -0.88, "RPBE": -0.11}, "barrier_eV": {"r²SCAN": 0.99, "PBEsol": 1.13, "RPBE": 0.88}, "top_over_the_element_eV": {"r²SCAN": 0.56, "PBEsol": 0.24, "RPBE": 0.77}, "end_over_start_eV": {"r²SCAN": -0.19, "PBEsol": -0.17, "RPBE": -0.27}, "log10_of_the_hop's_rate_per_s": {"100 °C": {"r²SCAN": -0.5, "PBEsol": -2.3, "RPBE": 1.0, "spread": 3.3}, "400 °C": {"r²SCAN": 5.7, "PBEsol": 4.7, "RPBE": 6.6, "spread": 1.9}}, "in_r²SCAN": {"start's_distance_from_the_void_Å": 0.9, "at_the_start": {"neighbours": {"Al": {"count": 3, "shortest_Å": 2.92, "mean_Å": 3.11}, "N": {"count": 6, "shortest_Å": 2.24, "mean_Å": 2.46}, "Ti": {"count": 8, "shortest_Å": 2.9, "mean_Å": 3.19}}, "charge_e": 1.85, "volume_Å³": 13.0, "moment_μB": 0.0, "cell's_moment_μB": 0.7, "atoms_near": "N 0.68 2.08 0.49; N -1.93 -0.99 0.87; N 0.84 -0.12 2.21; N 0.07 0.73 -2.34; N 2.09 -1.41 -0.68; N -0.45 -2.19 -1.64; Ti -1.05 -0.58 2.64; Al 0.79 -2.78 -0.36; Al -1.22 -0.70 -2.55; Ti 1.98 -0.05 -2.17; N -2.23 2.07 0.43; N -2.58 0.26 -1.69; Ti 2.43 -1.28 1.45; Ti -1.66 2.22 -1.47; Ti -3.23 0.36 0.23; Ti 1.46 1.82 2.29; Ti -1.93 -2.73 -0.35; Al 2.23 2.69 -0.18; Ti -0.78 3.31 0.96"}, "host_atoms_displaced_over_1_Å_at_the_start": {"Ti": 1}, "rise_in_the_cell's_pressure_on_insertion_GPa": 1.28, "estimated_change_at_a_relaxed_volume_eV": {"solution_energy": -0.04, "barrier": -0.05}, "at_the_top": {"neighbours": {"Al": {"count": 2, "shortest_Å": 3.38, "mean_Å": 3.39}, "N": {"count": 5, "shortest_Å": 2.2, "mean_Å": 2.37}, "Ti": {"count": 8, "shortest_Å": 2.71, "mean_Å": 3.09}}, "charge_e": 1.81, "volume_Å³": 12.9, "moment_μB": 0.0, "cell's_moment_μB": 0.4, "atoms_near": "N -1.56 -1.53 0.18; N 1.51 1.57 -0.34; N 1.49 -0.58 1.60; N -1.61 1.61 -0.25; Ti -0.16 -2.04 1.78; N -1.29 0.40 2.54; Ti -2.86 -0.09 -0.46; Ti 2.26 0.03 -1.90; Ti -0.09 2.95 0.24; Ti 2.21 1.35 1.59; Ti -1.10 1.82 -2.19; N 0.66 0.33 -2.98; N -2.02 -0.13 -2.40; Al -0.57 -1.10 -3.14; Al 1.31 -3.01 -0.90; N 0.81 2.50 2.20; Ti 2.97 -1.64 0.76; N 2.69 -1.81 -1.29; N 0.08 -2.70 -2.27"}, "moving_most_across_the_top": "the guest", "at_the_end": {"neighbours": {"Al": {"count": 1, "shortest_Å": 3.02, "mean_Å": 3.02}, "N": {"count": 6, "shortest_Å": 2.16, "mean_Å": 2.32}, "Ti": {"count": 9, "shortest_Å": 2.66, "mean_Å": 3.26}}, "charge_e": 1.82, "volume_Å³": 12.1, "moment_μB": 0.0, "cell's_moment_μB": 0.8}, "jump_Å": 2.13, "neighbours_left_behind": 8, "other_atoms_that_moved_over_1_Å": ["Ti 1.4", "Ti 1.3"], "band": [[0.0, 0.0], [0.1, 0.16], [0.3, 0.42], [0.5, 0.52], [0.6, 0.77], [1.0, 0.98], [1.8, 0.08], [2.1, -0.24]], "other_bands'_tops_eV": ["1.40", "1.42", "2.91 (unfinished)", "2.95 (unfinished)"], "moved_with_spin": false, "rise_in_the_cell's_pressure_from_start_to_top_GPa": 0.64}}], "run_times": ["a search for paths on the learned potential PET-MAD-S 1.6 (121 atoms): 6,754 s on 16 vCPUs (Intel Xeon).", "r²SCAN relaxations and elastic bands in our DFT code, for a guest in a void, 13 runs (121 atoms): 28 to 108 s each on one H100.", "searches for saddles and their ends with a learned potential, and not DFT, 7 runs (121 atoms): 20 to 153 s each on one shared H100.", "searches for lower electronic states, and single points in r²SCAN, PBEsol and RPBE, in our DFT code, 8 runs (120 to 121 atoms): 42 to 260 s each on one H100.", "a search for paths on the learned potential PET-MAD-S 1.6 (121 atoms): 1,953 s on 4 vCPUs (AMD EPYC).", "r²SCAN relaxation of an element's crystal in our DFT code (2 atoms): 22 s on 8 vCPUs (AMD EPYC).", "PBEsol relaxation of an element's crystal in our DFT code (2 atoms): 14 s on 8 vCPUs (AMD EPYC).", "RPBE relaxation of an element's crystal in our DFT code (2 atoms): 13 s on 8 vCPUs (AMD EPYC).", "searches for lower electronic states, and single points in r²SCAN, PBEsol and RPBE, in our DFT code, 2 runs (120 atoms): 34 to 71 s each on one H200."]}